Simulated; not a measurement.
{"formula": "HgCdTe2", "space_group": "P-4m2", "property": "point defect", "of": {"defect": "Fe on Cd's site"}, "method": {"name": "HSE06 supercell at one k-point, with the atoms held where r²SCAN+rVV10 left them after a search in PBEsol, and corrected for its size", "program": "VASP 6.6.1, with our DFT code for the band gap and the permittivities, and pydefect 0.10.1 for the correction", "known_error": "Twelve levels of V to Ni in five semiconductors, none an oxide or halide, lay 0.2 eV too near the valence band on average and up to 0.75."}, "notes": ["Where Fe has a partly filled d or f shell, its levels are less sure, since its structures and spins are r²SCAN's, and a hybrid too can misplace such a shell.", "An electron that might trap itself beside it wasn't sought. Places off the site weren't searched at a charge of 0, and so small an ion may lie lower at one. Only the nearest neighbours are listed, so longer bonds may be left out.", "The remaining notes are on the crystal's structure and ground state.", "The ground state's two gaps alone don't show whether spin–orbit coupling has inverted the bands.", "With spin–orbit coupling a gap in r²SCAN+rVV10 is usually too narrow, unless the bands are inverted, so it needn't be nearer the real one than the gap without."], "caution": "Some of these results are doubtful; see the notes after them.", "values": {"host_band_gap_eV": 0.72, "stable_charges": [0], "transition_levels": []}, "structure": {"cell": {"a": 4.615, "c": 6.511}, "sites": [["Hg", "1a", 0, 0, 0], ["Cd", "1c", 0.5, 0.5, 0.5], ["Te", "2g", 0, 0.5, 0.2511]], "relaxed_in": "r²SCAN+rVV10", "starting_structure": "an ordered model of a disordered alloy, made by putting other elements into a structure from the Materials Project or the Crystallography Open Database and relaxing it with the learned potential PET-OMat"}, "ground_state": {"method": "r²SCAN+rVV10", "program": "our DFT code", "energy_above_hull_meV_per_atom": 5, "magnetic_order": "none"}, "notes_on_the_results": {"notes": ["Charges from +2 to −2 were calculated, in a supercell of 48 atoms whose images lie 12.2 Å apart. There, at one mean-value k-point, away from Γ, VASP relaxed 22 defect structures with PBEsol, and then, with r²SCAN+rVV10, the best at each charge that the defect held. A relaxation stops, often at its first step in the second functional, once it is predicted to gain under 4 meV more in the first or 8 meV in the second, and that gain is counted. One that runs out of steps may have up to 50 meV left. The size correction (after Kumagai and Oba) uses a static permittivity of 15.3 to 17.5 by axis. Across a direct gap of only 0.34 eV that permittivity may be too large, and so the correction too small.", "VASP then ran HSE06 on three of the defect's structures and on the perfect cell, with the atoms held. Those are the states that were stable in r²SCAN or might become so, and the hybrid hasn't tested any other charge. The valence-band top is the perfect cell's highest level, moved by r²SCAN's step from its k-point to the true top, and the gap of 0.7 eV is HSE06's by our DFT code. These values leave out spin–orbit coupling, which narrows the ground state's gap by 0.24 eV.", "The defect is neutral at every Fermi level, with no level found in the gap. No positive state was found to be stable in the gap (though the crossing (+1/0) lies only 0.15 eV inside the valence band). No negative state was found to be stable in the gap.", "Counting from the valence-band top, the study from r²SCAN+rVV10's energies, in the same gap, has (+1/0) at 0.31 eV.", "At a charge of 0, with four unpaired electrons and 96% of the atoms' spin on one Fe, it has 4 Te at 2.64 Å, where Cd had 4 Te at 2.82 Å.", "Another form of this crystal is 1 meV per atom lower, so this one may be unstable to a distortion that this supercell can't hold.", "The remaining notes are on the crystal's structure and ground state.", "In r²SCAN+rVV10, a gap as narrow as this crystal's is often half the real one, or less."]}, "run_times": {"this_property": ["Our DFT code, r²SCAN single point, 2 runs (4 atoms): 6 s (64 k-points) and 9 s (256 k-points) on 4 vCPUs (AMD EPYC).", "Our DFT code, r²SCAN single point with band energies, 4 runs (4 atoms): from 7 s (150 k-points, bands at 3 k-points) to 12 s (150 k-points, bands at 90 k-points) on 4 vCPUs (AMD EPYC), summing to 34 s.", "Our DFT code, HSE06 single point (4 atoms, 108 k-points): 16 s on 16 vCPUs (AMD EPYC).", "Our DFT code, r²SCAN DFPT Γ-point phonons, permittivity and Born charges with their ground state (4 atoms, 256 k-points, 1,372-point k-mesh for the density and further k-points of its own for the field's response): 25 s on 16 vCPUs (AMD EPYC).", "pydefect, finite-size charge corrections, 25 runs: 2 to 3 s each on 4 vCPUs, summing to 51 s.", "Its runs, timed or not, include those on the perfect crystal, and the semilocal search for the defect's structures."]}}